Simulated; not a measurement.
{"formula": "SmZn5", "space_group": "P6/mmm", "property": "orbital make-up of the electronic states", "method": {"name": "r²SCAN, with Löwdin's projections of the states", "program": "our DFT code", "known_error": "In our tests on 61 crystals, our DFT code and VASP agreed within 0.05 eV on a centre and 1 point on a share nine times in ten, but another choice of orbitals often changes a share by 10 to 60% of itself, and typically moves a centre by 0.1 eV, or by 0.3 for an early metal's d and 0.7 for a metal's p."}, "notes": ["Our DFT code projects the states on free atoms' orbitals, made orthogonal by Löwdin's method, and our own script averages over energy, so counts and shares are approximate.", "A shell's centre is the mean energy of the middle 80% of its filled states, over all its element's atoms, and its marks are the means around their 10% and 90% points. Its count includes its share of the bonds, so a formally empty shell has one too.", "In our tests against measurement (in arXiv:1505.05245 and arXiv:2007.11150), r²SCAN put the d states of Zn and Cd 1.6 to 3.2 eV too high.", "Energies are from the Fermi level, and states are counted down to −17 eV. A shell may have gaps between its marks, so its centre is a mean and needn't be a level. Weight in a distant band can pull a mark far out, and the centre too.", "Densities of states are of both spins, and are converged to about 5%, except beside narrow peaks and in dips. Those at the Fermi level are averaged over about 0.1 eV, so beside a steep edge they take in its tail.", "The d shell of Sm is wide enough to take in part of the neighbours' states, so its weight in the filled states and at the Fermi level can be too high.", "The remaining notes are on the crystal's structure and ground state.", "Sm is calculated as trivalent, with its 4f electrons held in the core, so their moment and levels are left out. Its PAW file is pslibrary's, regenerated with an added f projector that was set by agreement with VASP."], "caution": "Some of these results are doubtful; see the notes after them.", "structure": {"cell": {"a": 5.318, "c": 4.144}, "sites": [["Sm", "1a", 0, 0, 0], ["Zn", "2c", "1/3", "2/3", 0], ["Zn", "3g", 0.5, 0, 0.5]], "relaxed_in": "r²SCAN", "starting_structure": "a measured one from the Crystallography Open Database"}, "values": {"filled_shells": {"Sm 5d": {"electrons_per_atom": 3.0, "centre_eV": -2.17, "lower_mark_eV": -6.8, "upper_mark_eV": -0.4}, "Zn 3d": {"electrons_per_atom": 10.0, "centre_eV": -7.69, "lower_mark_eV": -8.4, "upper_mark_eV": -7.1}}, "states_at_the_fermi_level_per_eV_per_atom": 0.31, "mean_states_per_eV_per_atom_in_ranges_from_the_fermi_level": {"−1.5 to 0 eV": 0.4, "−0.3 to 0 eV": 0.32, "0 to 0.3 eV": 0.32, "0 to 1.5 eV": 0.31}, "shares_at_the_fermi_level_percent": {"Sm 5d": 45, "Zn 3d": 2, "the rest": 53}, "states_at_the_fermi_level_per_eV_per_atom_of_its_element": {"Sm 5d": 0.84, "Zn 3d": 0.007}}, "ground_state": {"method": "r²SCAN", "program": "our DFT code", "energy_above_hull_meV_per_atom": 0, "magnetic_order_without_4f_moments": "none"}, "notes_on_the_results": {"notes": ["Within 1.5 eV of the Fermi level the density of states, per eV and atom and averaged over about 0.1 eV, is highest (0.51) at −0.95 eV. Within 1.5 eV of the Fermi level it is lowest (0.19) at +0.75 eV.", "The rest of the states lies in shells that aren't named, such as most elements' outer s, or in no orbital, as between the atoms. At the Fermi level it is so large that the named shells are a poor description. Most metals' empty p shells aren't projected on, so their neighbours' counts and shares take in part of that weight.", "The remaining notes are on the crystal's structure and ground state.", "Learned potentials relaxed some other structures of this formula and put them higher, and DFT didn't calculate them, so one may still be lower."]}, "run_times": {"this_property": ["Our DFT code, r²SCAN single point with density of states (6 atoms, 576 k-points, 3,136-point k-mesh for the density of states): 19 s on 4 vCPUs (AMD EPYC)."]}}